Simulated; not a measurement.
{"formula": "Y2Ni3IrGe4", "space_group": "P-4m2", "property": "plasma frequency and Fermi velocity", "method": {"name": "r²SCAN", "program": "The DFT code and BoltzTraP2 26.3.1", "known_error": "In our tests on 28 metals, its plasma frequencies missed the measured ones by 13% in the median and were mostly too high, most of all in the magnets Fe and FeSn, at 1.7 and 2.6 times the measured."}, "notes": ["BoltzTraP2 interpolated the bands from 7854 irreducible k-points. The sums over the Fermi surface are at 300 K, without spin–orbit coupling. The plasma frequency is Drude's, unscreened. All electrons are taken to have one mean free path λ, which isn't calculated. Correlations that make electrons heavier are left out.", "These are the figures of the magnetic order that is given, and can change much with that order."], "caution": "The crystal's structure or ground state is in some doubt; see the notes after the results.", "structure": {"cell": {"a": 4.056, "c": 9.808}, "sites": [["Y", "2g", 0, 0.5, 0.2563], ["Ni", "1a", 0, 0, 0], ["Ni", "2g", 0, 0.5, 0.6232], ["Ir", "1b", 0.5, 0.5, 0], ["Ge", "1c", 0.5, 0.5, 0.5], ["Ge", "1d", 0, 0, 0.5], ["Ge", "2g", 0, 0.5, 0.8599]], "relaxed_in": "r²SCAN", "starting_structure": "a calculated one from the Alexandria database"}, "values": {"plasma_frequency_eV": 3.43, "rms_fermi_velocity_1e5_m_per_s": 4.0, "resistivity_times_mean_free_path_1e-16_ohm_m2": 18.1, "lowest_plasma_frequency_eV": 2.76, "highest_plasma_frequency_eV": 3.72, "resistivity_times_mean_free_path_along_best_axis_1e-16_ohm_m2": 15.5, "resistivity_times_mean_free_path_along_worst_axis_1e-16_ohm_m2": 27.3}, "ground_state": {"method": "r²SCAN", "program": "dft", "energy_above_hull_meV_per_atom": 15, "magnetic_order": "antiferromagnetic", "kind_of_order_is_decided_in_this_method": false}, "notes_on_the_results": {"notes": ["The plasma frequency is 3.72 eV in the ab plane and 2.76 along c, with a root mean square of 3.43. On their own k-mesh, these sums have 0.45 states per eV and atom at the Fermi level.", "The resistivity times λ is 15.5 × 10⁻¹⁶ Ω m² in the ab plane and 27.3 along c, with a harmonic mean of 18.1.", "The remaining notes are on the crystal's structure and ground state.", "The magnetic order is undecided, since the lowest states are too close to rank with confidence. DFT often gives a metal weak moments that the real one lacks, so this one's may not be real."]}, "run_times": {"this_property": ["r²SCAN single point with band energies, 42 runs (20 atoms, 288 k-points, spin-polarised): from 52 s (bands at 32 k-points) to 8.8 min (bands at 320 k-points) on 16 vCPUs, summing to 2.3 h.", "BoltzTraP2, band interpolation and Boltzmann transport, 6 runs (20 atoms, 14 bands): from 4 s (32 irreducible k-points) to 68 s (2,890 irreducible k-points) on 4 vCPUs (AMD EPYC), summing to 1.7 min.", "BoltzTraP2, band interpolation and Boltzmann transport (20 atoms, 14 bands, 7,854 irreducible k-points): 6.5 min on 32 vCPUs (AMD EPYC).", "Together these used 41 vCPU-hours."]}}